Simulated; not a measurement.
{"formula": "Nb8O3(PO4)(P2O7)7", "space_group": "P1", "property": "refractive index and optical absorption", "method": {"name": "r²SCAN by independent particles, moved to HSE06's gap, without excitons, local fields, phonons or spin–orbit coupling", "program": "dft", "known_error": "We have no test on magnets, and in our tests on 54 other crystals with direct gaps over 1.2 eV, it missed the refractive index measured below the gap by 3% on average."}, "notes": ["The onsets share the error of HSE06's gap. In our one test on a magnet of a 4d or 5d metal HSE06's gap was about 2 eV wider than the measured one, and in 44 magnetic insulators of 3d metals it missed by 0.7 eV on average.", "Coordinates of k are in the reciprocal axes of the conventional cell.", "The remaining notes are on the crystal's structure and ground state.", "r²SCAN can choose the wrong magnetic order, or give one to a crystal that really has none."], "caution": "Some of these results are doubtful; see the notes after them.", "values": {"refractive_index_at_long_wavelengths": 1.87, "electronic_permittivity": 3.49, "refractive_index_at_589_nm": 1.64, "refractive_index_at_589_nm_by_polarisation": {"at 34° from a": 1.52, "at 5° from b": 1.66, "nearly perpendicular to the ab plane": 1.74}, "birefringence_at_long_wavelengths": 0.173, "birefringence_at_589_nm": 0.218, "abbe_number": null, "onset_of_direct_absorption_at_1_per_μm_eV": 1.35, "onset_above_band_gap_eV": 0.09, "onset_of_direct_absorption_at_10_per_μm_eV": 1.48, "direct_absorption_at_589_nm_per_μm": 0.26, "efficiency_of_an_ideal_solar_cell_0.5_μm_thick_by_direct_absorption_percent": 20.0}, "structure": {"cell": {"a": 11.319, "b": 11.4, "c": 11.521, "alpha": 61.25, "beta": 60.8, "gamma": 60.7}, "sites": [["Nb", "1a", 0, 0, 0], ["Nb", "1a", 0.0012, 0.0059, 0.4982], ["Nb", "1a", 0.0019, 0.4971, 0.4991], ["Nb", "1a", 0.0141, 0.5006, 0.002], ["Nb", "1a", 0.4806, 0.0195, 0.0043], ["Nb", "1a", 0.4927, 0.4851, 0.9999], ["Nb", "1a", 0.4963, 0.0015, 0.5002], ["Nb", "1a", 0.4977, 0.4996, 0.5035], ["P", "1a", 0.0683, 0.8157, 0.8059], ["P", "1a", 0.1912, 0.6936, 0.1906], ["P", "1a", 0.2078, 0.3766, 0.7129], ["P", "1a", 0.2161, 0.2069, 0.3772], ["P", "1a", 0.2991, 0.8035, 0.294], ["P", "1a", 0.3166, 0.0535, 0.8149], ["P", "1a", 0.3895, 0.704, 0.7127], ["P", "1a", 0.6071, 0.2972, 0.2896], ["P", "1a", 0.6825, 0.6905, 0.9395], ["P", "1a", 0.6829, 0.9431, 0.1858], ["P", "1a", 0.6981, 0.1972, 0.7114], ["P", "1a", 0.7886, 0.6201, 0.2916], ["P", "1a", 0.7921, 0.7953, 0.6141], ["P", "1a", 0.8105, 0.3068, 0.8109], ["P", "1a", 0.9298, 0.1909, 0.1902], ["O", "1a", 0.0123, 0.0766, 0.1217], ["O", "1a", 0.0762, 0.806, 0.1228], ["O", "1a", 0.0845, 0.8786, 0.6502], ["O", "1a", 0.1116, 0.3402, 0.4256], ["O", "1a", 0.1169, 0.1171, 0.4342], ["O", "1a", 0.1213, 0.4545, 0.8184], ["O", "1a", 0.1296, 0.4033, 0.6238], ["O", "1a", 0.1317, 0.6142, 0.3426], ["O", "1a", 0.1522, 0.4872, 0.0333], ["O", "1a", 0.1525, 0.8817, 0.383], ["O", "1a", 0.2017, 0.997, 0.8543], ["O", "1a", 0.2266, 0.7471, 0.8112], ["O", "1a", 0.2431, 0.2143, 0.8063], ["O", "1a", 0.2683, 0.781, 0.1868], ["O", "1a", 0.2974, 0.5984, 0.1021], ["O", "1a", 0.2999, 0.2321, 0.2293], ["O", "1a", 0.314, 0.1202, 0.4731], ["O", "1a", 0.3446, 0.1756, 0.0039], ["O", "1a", 0.3516, 0.4036, 0.6217], ["O", "1a", 0.3686, 0.6613, 0.3848], ["O", "1a", 0.3907, 0.8973, 0.2028], ["O", "1a", 0.3954, 0.9722, 0.9189], ["O", "1a", 0.4065, 0.6169, 0.637], ["O", "1a", 0.4207, 0.8422, 0.6069], ["O", "1a", 0.4254, 0.0501, 0.6691], ["O", "1a", 0.4574, 0.3737, 0.9732], ["O", "1a", 0.4752, 0.6354, 0.8089], ["O", "1a", 0.5217, 0.3704, 0.1924], ["O", "1a", 0.5627, 0.6341, 0.9973], ["O", "1a", 0.5762, 0.9484, 0.332], ["O", "1a", 0.5779, 0.1573, 0.3922], ["O", "1a", 0.5885, 0.3819, 0.3687], ["O", "1a", 0.6054, 0.0213, 0.0813], ["O", "1a", 0.61, 0.1001, 0.8038], ["O", "1a", 0.6259, 0.3397, 0.623], ["O", "1a", 0.644, 0.5955, 0.3865], ["O", "1a", 0.6437, 0.811, 0.9863], ["O", "1a", 0.6839, 0.8765, 0.5352], ["O", "1a", 0.702, 0.7672, 0.7701], ["O", "1a", 0.7065, 0.4016, 0.9008], ["O", "1a", 0.7337, 0.218, 0.8162], ["O", "1a", 0.7542, 0.7821, 0.1958], ["O", "1a", 0.7698, 0.2564, 0.1899], ["O", "1a", 0.7986, 0.9998, 0.144], ["O", "1a", 0.8228, 0.5746, 0.951], ["O", "1a", 0.8432, 0.1222, 0.6178], ["O", "1a", 0.8659, 0.3884, 0.6588], ["O", "1a", 0.8678, 0.5411, 0.1878], ["O", "1a", 0.8707, 0.5948, 0.3768], ["O", "1a", 0.8796, 0.8863, 0.5718], ["O", "1a", 0.8903, 0.6568, 0.5815], ["O", "1a", 0.9184, 0.131, 0.3446], ["O", "1a", 0.9276, 0.1952, 0.8761], ["O", "1a", 0.9848, 0.9274, 0.8779], ["O", "1a", 0.9956, 0.306, 0.1094], ["O", "1a", 0.9971, 0.7058, 0.8777]], "relaxed_in": "r²SCAN", "starting_structure": "a calculated one from the Materials Project"}, "ground_state": {"method": "r²SCAN", "program": "dft", "energy_above_hull_meV_per_atom": 26, "magnetic_order": "ferromagnetic"}, "notes_on_the_results": {"notes": ["Every transition is moved up by 1.06 eV, which makes the least direct gap 1.32 eV, as in HSE06. The band gap in HSE06 is 1.26 eV, and without a phonon or the flip of a spin nothing is absorbed between the two.", "The transition across r²SCAN's least direct gap, at the zone-boundary point k = (0.5, 0, 0.5), is forbidden or nearly so: its Kane energy 2|p|²/m is under 0.01 eV. No transition at that point up to 3.0 eV higher has a mean Kane energy of 1 eV.", "Some polarisation reaches 1 per μm at 1.33 eV, and at 1.49 eV all of them do, a spread of 0.16 eV. The first polarisation lies at 44° from a and the last nearly perpendicular to the ab plane, 87° apart. In between, the strongest absorption falls back to 1.7 per μm, at 1.42 eV.", "Up to 8 eV, the mean ε₂, smoothed by 0.1 eV, has peaks of 2.4 at 1.5 eV, 0.59 at 4.2 eV, 2.7 at 6.2 eV and 2.8 at 7.3 eV.", "Light of 589 nm lies above the direct gap, so the index there is the real part of a complex one, which we haven't tested and which can change fast with the wavelength. The mean index rises by 0.2982 from 656 to 486 nm, for an Abbe number of 2.2, which doesn't count, since the crystal absorbs at or near those wavelengths.", "Sunlight (AM1.5G) offers 37.2 mA/cm² above the band gap of 1.26 eV, of which a film 500 nm thick on a mirror, with no reflection at its front, absorbs 22.9 by direct transitions. With only the radiative loss of a perfect absorber with that gap, a film's efficiency would be 20.0%. That is as uncertain as the absorption near the edge.", "The shift exceeds the gap that it corrects, so the strength of the absorption near the edge is uncertain. Where that absorption is strong, the index is uncertain too, even at long wavelengths. In a magnet one shift for all transitions is crude, and those within an ion's own shell, which colour many such crystals, are missing.", "HSE06 can hold up moments and open a false gap in a compound of a 4d or 5d metal that is really a metal, as many ruthenates and molybdates are.", "The remaining notes are on the crystal's structure and ground state.", "The crystal's relaxation began in space group R3 with 79 atoms in the primitive cell, and didn't keep that symmetry.", "Without a U, the gap in r²SCAN of a compound with moments on an open d shell can be several times too narrow."]}, "run_times": {"this_property": ["HSE06 single point with band energies (79 atoms, 4 k-points, bands at 8 k-points, spin-polarised): 7.6 min on 32 vCPUs (Intel Xeon).", "r²SCAN single point with independent-particle optics (79 atoms, 48 k-points, 24-point k-mesh for the optics, 529 bands, k·p interpolation between the k-points, spin-polarised): 18 min on 16 vCPUs (Intel Xeon).", "r²SCAN single point with independent-particle optics (79 atoms, 48 k-points, 1 k-point for the optics, 129 empty bands, spin-polarised): 21 min on 16 vCPUs (Intel Xeon).", "Together these used 14 vCPU-hours."]}}